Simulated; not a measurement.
{"formula": "ScHfAs2", "space_group": "R-3m", "property": "Bader charges", "method": {"name": "r²SCAN, with Bader's analysis of the density", "program": "our DFT code", "known_error": "In our tests on over 100 crystals, our DFT code's and VASP's mean charges of an element differed by 0.01 e in the median, and by about 0.3 e at most, in perchlorates, where our DFT code's match a calculation with all the electrons."}, "notes": ["A Bader charge is not an oxidation state: in a salt it's usually smaller, and in an alloy it also counts how the atoms share the space.", "Our own script averages the atoms' charges, and gives any maximum of the density on a bond between two like atoms of a non-metal or metalloid to those atoms.", "Electrons between the atoms, as in an electride, count as an atom's unless the density has a maximum there.", "The values leave out spin–orbit coupling."], "structure": {"cell": {"a": 3.831, "c": 18.884}, "sites": [["Sc", "3a", 0, 0, 0], ["Hf", "3b", 0, 0, 0.5], ["As", "6c", 0, 0, 0.2495]], "relaxed_in": "r²SCAN", "starting_structure": "a calculated one from the Alexandria database"}, "values": {"mean_charges_e": {"Sc": 1.63, "Hf": 1.79, "As": -1.71}, "mean_basin_volumes_Å3": {"Sc": 11.0, "Hf": 14.1, "As": 27.4}}, "ground_state": {"method": "r²SCAN", "program": "our DFT code", "energy_above_hull_meV_per_atom": 11, "magnetic_order": "none"}, "run_times": {"this_property": ["Our DFT code, r²SCAN single point with Bader charges (4 atoms, 2,916 k-points): 25 s on 4 vCPUs (AMD EPYC)."]}}